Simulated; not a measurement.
{"formula": "RbKFeCl4", "space_group": "P2_1", "property": "effective masses", "method": {"name": "r²SCAN+U+rVV10 without spin–orbit coupling or phonons, as the bare bands' conductivity masses, averaged over each edge's carriers at 300 K", "program": "The DFT code and BoltzTraP2 26.3.1"}, "notes": ["A carrier's mass is the harmonic mean over directions.", "The distance to the next band is the least at one k-point, among the states within 0.1 eV of the edge.", "The moments are held in their order, which a real crystal may have lost at 300 K. Another order, even of nearly the same energy, can halve or double a heavy mass.", "Values are capped at 50 mₑ. A heavier mass is only rough, and the interpolation's noise can make it far too light.", "These masses can depend strongly on the U, and with the same U two codes differed by a quarter in one of our tests. Real carriers in such a crystal may hop as small polarons, which are left out.", "Coordinates of k are in the reciprocal axes of the conventional cell.", "The remaining notes are on the crystal's structure and ground state.", "In our tests on five chlorides and bromides, the gap in r²SCAN with a U was up to 1.5 eV too narrow.", "r²SCAN+U+rVV10 can choose the wrong magnetic order, or give one to a crystal that really has none.", "With a U, an order of the d orbitals can distort a crystal far more than it really does."], "caution": "Some of these results are doubtful; see the notes after them.", "structure": {"cell": {"a": 7.002, "b": 7.038, "c": 8.862, "beta": 109.01}, "sites": [["Rb", "2a", 0.2266, 0, 0.4312], ["K", "2a", 0.2861, 0.9988, 0.9474], ["Fe", "2a", 0.2721, 0.5174, 0.1927], ["Cl", "2a", 0.0852, 0.5703, 0.9299], ["Cl", "2a", 0.089, 0.5161, 0.3667], ["Cl", "2a", 0.4859, 0.2574, 0.2466], ["Cl", "2a", 0.4881, 0.2609, 0.7475]], "relaxed_in": "r²SCAN+U+rVV10 (U = 2.5 eV on Fe)", "starting_structure": "a calculated one from the Alexandria database"}, "values": {"electron_mass_mₑ": "over 50", "electron_masses_by_direction_mₑ": {"along b": "over 50", "along a": "over 50", "normal to the ab plane": "over 50"}, "electron_density_of_states_mass_mₑ": 25, "effective_density_of_conduction_states_at_300_K_per_cm3": 3.2e+21, "conduction_bottom_at": "Γ", "distance_to_the_next_conduction_band_of_its_spin_eV": 0.28, "hole_mass_mₑ": 21, "hole_masses_by_direction_mₑ": {"along b": 12, "along a": 18, "normal to the ab plane": "over 50"}, "hole_density_of_states_mass_mₑ": 11, "effective_density_of_valence_states_at_300_K_per_cm3": 9.4e+20, "valence_top_at": "zone-boundary point k = (0.5, 0.5, −0.5)", "distance_to_the_next_valence_band_of_its_spin_eV": 0.86}, "ground_state": {"method": "r²SCAN+U+rVV10", "program": "dft", "energy_above_hull_meV_per_atom": 35, "magnetic_order": "antiferromagnetic", "kind_of_order_is_decided_in_this_method": false}, "notes_on_the_results": {"notes": ["Electrons, whose edge lies at Γ: 420 mₑ along b, 510 along a and 880 normal to the ab plane, with a harmonic mean of 550. Their density-of-states mass, with all bands and valleys, is 25.5 mₑ. At the edge's own wavevector, the next band of its spin lies 0.34 eV higher. Among the states within 0.1 eV of the edge, that vertical distance falls to about 0.28 eV.", "Holes, whose edge lies at the zone-boundary point k = (0.5, 0.5, −0.5): 11.9 mₑ along b, 18.4 along a and 380 normal to the ab plane, with a harmonic mean of 21.3. Their density-of-states mass, with all bands and valleys, is 11.2 mₑ. At the edge's own wavevector, the next band of its spin lies 1.42 eV lower. Among the states within 0.1 eV of the edge, that vertical distance falls to about 0.86 eV.", "The remaining notes are on the crystal's structure and ground state.", "The crystal's relaxation began in space group P2_1/m with 14 atoms in the primitive cell, and didn't keep that symmetry.", "The magnetic order is undecided, since the lowest states are too close to rank with confidence."], "on_the_method": {"known_error": "We have no test on magnets or on bands as narrow as its electrons' and holes', whose masses depend strongly on the functional and the U, and whose real carriers often hop as small polarons."}}, "run_times": {"this_property": ["r²SCAN+U+rVV10 single point with band energies, 4 runs (14 atoms, 96 k-points, spin-polarised): from 55 s (bands at 61 k-points) to 2.7 min (bands at 320 k-points) on 16 vCPUs (Intel Xeon), summing to 6.5 min.", "BoltzTraP2, band interpolation and Boltzmann transport (14 atoms, 8 bands, 75 irreducible k-points): 4 s on 4 vCPUs (AMD EPYC).", "Together these used 1.7 vCPU-hours."]}}